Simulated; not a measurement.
{"formula": "MgTeO4", "space_group": "P2/c", "property": "point defect", "of": {"defect": "Mg on Te's site"}, "method": {"name": "HSE06 supercell at one k-point, with the atoms held where r²SCAN left them after a search in PBEsol, and corrected for its size", "program": "VASP 6.6.1, with our DFT code for the band gap and the permittivities, and pydefect 0.10.1 for the correction"}, "notes": ["Charges from +2 to −4 were calculated, in a supercell of 96 atoms whose images lie 10.9 Å apart. There, at one mean-value k-point, away from Γ, VASP relaxed 31 defect structures with PBEsol, and then, with r²SCAN, the best at each charge that the defect held. A relaxation stops, often at its first step in the second functional, once it is predicted to gain under 4 meV more in the first or 8 meV in the second, and that gain is counted. One that runs out of steps may have up to 50 meV left. The size correction (after Kumagai and Oba) uses a static permittivity of 8.5 to 11.0 by axis.", "The remaining notes are on the crystal's structure and ground state.", "The gap in r²SCAN is typically 20 to 30% too narrow, by our tests."], "caution": "Some of these results are doubtful; see the notes after them.", "structure": {"cell": {"a": 4.689, "b": 5.599, "c": 5.038, "beta": 93.11}, "sites": [["Mg", "2e", 0, 0.1525, 0.25], ["Te", "2f", 0.5, 0.6662, 0.25], ["O", "4g", 0.24, 0.1229, 0.5949], ["O", "4g", 0.2818, 0.395, 0.0665]], "relaxed_in": "r²SCAN", "starting_structure": "a calculated one from the Materials Project"}, "values": {"stable_charges": null, "transition_levels": null}, "ground_state": {"method": "r²SCAN", "program": "our DFT code", "energy_above_hull_meV_per_atom": 0, "magnetic_order": "none"}, "notes_on_the_results": {"notes": ["VASP then ran HSE06 on five of the defect's structures and on the perfect cell, with the atoms held. Those are the states that were stable in r²SCAN or might become so, and the hybrid hasn't tested any other charge. The valence-band top is the perfect cell's highest level, moved by r²SCAN's step from its k-point to the true top, and the gap of 3.6 eV is HSE06's by our DFT code. These values leave out spin–orbit coupling, which hardly changes the ground state's gap.", "Its levels in HSE06 aren't settled, since not every run finished soundly.", "Counting from the valence-band top, the study from r²SCAN's energies, in the same gap, has (+1/0) at 1.11 eV; (0/−1) at 1.49 eV; (−1/−2) at 2.19 eV. Not all of that study's levels are settled.", "These further numbers aren't settled. By HSE06's own states, at 0, −1 and −2, (0/−1) lies 1.44 eV above the valence-band top, and (−1/−2) lies 1.30 eV below the conduction-band bottom."], "on_the_method": {"known_error": "This sort of defect wasn't checked systematically, but donors' levels deeper than 0.1 eV were 0.3 eV from measured ones on average, and anion vacancies' 0.5 eV."}}, "run_times": {"this_property": ["Our DFT code, r²SCAN single point (12 atoms, 72 k-points): 8 s on 4 vCPUs (Intel Xeon Platinum 8488C).", "Our DFT code, HSE06 single point with band energies (12 atoms, 72 k-points, bands at 1 k-point): 50 s on 16 vCPUs (Intel Xeon).", "Our DFT code, r²SCAN single point with band energies (12 atoms, 160 k-points, bands at 4 k-points): 12 s on 4 vCPUs (Intel Xeon).", "Our DFT code, r²SCAN DFPT Γ-point phonons, permittivity and Born charges with their ground state (12 atoms, 108 k-points, further k-points of its own for the field's response): 76 s on 4 vCPUs (AMD EPYC).", "pydefect, finite-size charge corrections, 33 runs: 1 to 4 s each on 4 vCPUs, summing to 83 s.", "Its runs, timed or not, include those on the perfect crystal, and the semilocal search for the defect's structures."]}}